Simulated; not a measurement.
{"formula": "Ti4TaCo5", "space_group": "P4/mmm", "property": "orbital make-up of the electronic states", "method": {"name": "r²SCAN, with Löwdin's projections of the states", "program": "our DFT code", "known_error": "In our tests on 61 crystals, our DFT code and VASP agreed within 0.05 eV on a centre and 1 point on a share nine times in ten, but another choice of orbitals often changes a share by 10 to 60% of itself, and typically moves a centre by 0.1 eV, or by 0.3 for an early metal's d and 0.7 for a metal's p."}, "notes": ["Our DFT code projects the states on free atoms' orbitals, made orthogonal by Löwdin's method, and our own script averages over energy, so counts and shares are approximate.", "A shell's centre is the mean energy of the middle 80% of its filled states, over all its element's atoms, and its marks are the means around their 10% and 90% points. Its count includes its share of the bonds, so a formally empty shell has one too.", "Energies are from the Fermi level, and states are counted down to −12 eV, or −17 for Ti 3d and Ta 5d. A shell may have gaps between its marks, so its centre is a mean and needn't be a level. Weight in a distant band can pull a mark far out, and the centre too.", "Densities of states are of both spins, and are converged to about 5%, except beside narrow peaks and in dips. Those at the Fermi level are averaged over about 0.1 eV, so beside a steep edge they take in its tail.", "The rest of the states lies in shells that aren't named, such as most elements' outer s, or in no orbital, as between the atoms. Most metals' empty p shells aren't projected on, so their neighbours' counts and shares take in part of that weight.", "These states are calculated without spin–orbit coupling, which would split Ta 5d.", "The remaining notes are on the crystal's structure and ground state.", "r²SCAN puts the magnetic metals Cr, Fe and Co too low in energy beside many of their compounds, so one that has been made can seem unstable, most of all where that element is among its competing phases.", "r²SCAN can give a metal moments that are too large, or that the real one lacks, and can choose the wrong order."], "values": {"filled_shells": {"Ti 3d": {"electrons_per_atom": 2.9, "centre_eV": -2.34, "lower_mark_eV": -4.2, "upper_mark_eV": -0.5}, "Ta 5d": {"electrons_per_atom": 4.2, "centre_eV": -2.73, "lower_mark_eV": -4.9, "upper_mark_eV": -0.5}, "Co 3d": {"electrons_per_atom": 7.8, "centre_eV": -2.69, "lower_mark_eV": -4.1, "upper_mark_eV": -1.4}}, "states_at_the_fermi_level_per_eV_per_atom": 0.61, "mean_states_per_eV_per_atom_in_ranges_from_the_fermi_level": {"−1.5 to 0 eV": 0.68, "−0.3 to 0 eV": 0.53, "0 to 0.3 eV": 0.61, "0 to 1.5 eV": 1.28}, "shares_at_the_fermi_level_percent": {"Ti 3d": 53, "Co 3d": 18, "Ta 5d": 14, "the rest": 15}, "states_at_the_fermi_level_per_eV_per_atom_of_its_element": {"Ti 3d": 0.8, "Ta 5d": 0.88, "Co 3d": 0.22}}, "structure": {"cell": {"a": 3.005, "c": 15.039}, "sites": [["Ti", "2g", 0, 0, 0.2033], ["Ti", "2g", 0, 0, 0.401], ["Ta", "1a", 0, 0, 0], ["Co", "1d", 0.5, 0.5, 0.5], ["Co", "2h", 0.5, 0.5, 0.1052], ["Co", "2h", 0.5, 0.5, 0.3022]], "relaxed_in": "r²SCAN", "starting_structure": "a calculated one from the Alexandria database"}, "ground_state": {"method": "r²SCAN", "program": "our DFT code", "energy_above_hull_meV_per_atom": 4, "magnetic_order": "ferromagnetic"}, "notes_on_the_results": {"notes": ["Within 1.5 eV of the Fermi level the density of states, per eV and atom and averaged over about 0.1 eV, is highest (2.68) at +1.20 eV. Within 1.5 eV of the Fermi level it is lowest (0.49) at −0.45 eV."]}, "run_times": {"this_property": ["Our DFT code, r²SCAN single point with density of states (10 atoms, 432 k-points, 2,420-point k-mesh for the density of states, spin-polarised): 42 s on 16 vCPUs (AMD EPYC)."]}}